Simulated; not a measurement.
{"formula": "V5MnFe6", "space_group": "Cmmm", "property": "orbital make-up of the electronic states", "method": {"name": "r²SCAN, with Löwdin's projections of the states", "program": "our DFT code", "known_error": "In our tests on 61 crystals, our DFT code and VASP agreed within 0.05 eV on a centre and 1 point on a share nine times in ten, but another choice of orbitals often changes a share by 10 to 60% of itself, and typically moves a centre by 0.1 eV, or by 0.3 for an early metal's d and 0.7 for a metal's p."}, "notes": ["Our DFT code projects the states on free atoms' orbitals, made orthogonal by Löwdin's method, and our own script averages over energy, so counts and shares are approximate.", "A shell's centre is the mean energy of the middle 80% of its filled states, over all its element's atoms, and its marks are the means around their 10% and 90% points. Its count includes its share of the bonds, so a formally empty shell has one too.", "Energies are from the Fermi level, and states are counted down to −12 eV, or −17 for V 3d. A shell may have gaps between its marks, so its centre is a mean and needn't be a level. Weight in a distant band can pull a mark far out, and the centre too.", "Densities of states are of both spins, and are converged to about 5%, except beside narrow peaks and in dips. Those at the Fermi level are averaged over about 0.1 eV, so beside a steep edge they take in its tail.", "The rest of the states lies in shells that aren't named, such as most elements' outer s, or in no orbital, as between the atoms. Most metals' empty p shells aren't projected on, so their neighbours' counts and shares take in part of that weight.", "The remaining notes are on the crystal's structure and ground state.", "r²SCAN puts the magnetic metals Cr, Fe and Co too low in energy beside many of their compounds, so one that has been made can seem unstable, most of all where that element is among its competing phases.", "r²SCAN can give a metal moments that are too large, or that the real one lacks, and can choose the wrong order.", "r²SCAN's large moments on V made several metals' volumes over 5% too large in our tests."], "structure": {"cell": {"a": 4.142, "b": 12.401, "c": 5.86}, "sites": [["V", "2a", 0, 0, 0], ["V", "4i", 0, 0.3328, 0], ["V", "4j", 0, 0.3378, 0.5], ["Mn", "2d", 0, 0, 0.5], ["Fe", "4l", 0, 0.5, 0.243], ["Fe", "8n", 0, 0.1693, 0.2476]], "relaxed_in": "r²SCAN", "starting_structure": "a calculated one from the Alexandria database"}, "values": {"filled_shells": {"V 3d": {"electrons_per_atom": 3.9, "centre_eV": -2.44, "lower_mark_eV": -4.3, "upper_mark_eV": -0.8}, "Mn 3d": {"electrons_per_atom": 5.8, "centre_eV": -2.27, "lower_mark_eV": -4.3, "upper_mark_eV": -0.8}, "Fe 3d": {"electrons_per_atom": 6.7, "centre_eV": -2.87, "lower_mark_eV": -4.4, "upper_mark_eV": -1.1}}, "states_at_the_fermi_level_per_eV_per_atom": 0.7, "mean_states_per_eV_per_atom_in_ranges_from_the_fermi_level": {"−1.5 to 0 eV": 0.84, "−0.3 to 0 eV": 0.61, "0 to 0.3 eV": 0.72, "0 to 1.5 eV": 1.24}, "shares_at_the_fermi_level_percent": {"Fe 3d": 42, "V 3d": 38, "Mn 3d": 5, "the rest": 15}, "states_at_the_fermi_level_per_eV_per_atom_of_its_element": {"V 3d": 0.63, "Mn 3d": 0.44, "Fe 3d": 0.59}}, "ground_state": {"method": "r²SCAN", "program": "our DFT code", "energy_above_hull_meV_per_atom": 69, "magnetic_order": "ferrimagnetic"}, "notes_on_the_results": {"notes": ["Within 1.5 eV of the Fermi level the density of states, per eV and atom and averaged over about 0.1 eV, is highest (1.61) at the upper end of that range. Within 1.5 eV of the Fermi level it is lowest (0.57) at −0.25 eV."]}, "run_times": {"this_property": ["Our DFT code, r²SCAN single point with density of states (12 atoms, 486 k-points, 3,179-point k-mesh for the density of states, spin-polarised): 1.7 min on 16 vCPUs (AMD EPYC)."]}}